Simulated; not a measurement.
{"material": "amorphous SiO₂/largely crystalline HfO₂ with an oxide layer of 50% Be and 50% P, at 3.6×10¹⁴ cations/cm²", "family": "thinner and thicker dipole layers between amorphous silica and largely crystalline hafnia", "design": {"dopant": "P", "codopant": "Be", "share": 50, "cations": 4}, "added_cations_1e14_per_cm2": {"Be": 1.81, "P": 1.81}, "method": "Learned potentials made this structure. NEP89 quenched the two films, and PET-MAD relaxed them, and then, with every mass set to 25 u, melted the middle of the stack at 5000 K, held it at 3200 K for 4.5 ps, cooled it to 1400 K in 9 ps and then to 100 K, and relaxed it. r²SCAN at 500 eV (PAW, Γ point, dipole correction) then relaxed it for up to 12 steps, towards 0.12 eV/Å. Atoms tagged 0 stayed where the potentials put them, and those tagged 2 moved as one body. The undoped stacks' and crystalline oxides' values were calculated beforehand in the DFT code, with the same PAW files. A threshold shift is the vacuum step of a blank, which is the same stack with a layer of HfO₂, less this stack's. In trials with P alone, at eight cations a cell, no chain of bonds joined the silica to the hafnia in 3 of 16 cells. The shift of such a cell is that of two separate faces with the oxide between them, and not of a bonded gate stack. The blank's layer has as many cations as this one. What HSE06 adds to the blank is taken from a blank with eight. No cell was tested for whether bonds still join the silica to the hafnia.", "check_against_measurements": "At this dose the method failed its check. With La, Al and Y, mean shifts from the blank were 0.165 V off, where predicting no shift gives 0.166, though the three came out in the measured order. From the stack with no layer, which wasn't the check's zero, they were 0.05 V off. The measured values were interpolated or scaled from other doses, and the other elements and quantities are unchecked at this one. No measured shift was compared for Be. No measured shift was compared for P.", "limits": "There is no silicon channel, gate metal or fixed charge, and the layer was put at the interface by hand. The potentials have no explicit long-range electrostatics. PET-MAD's energies favour large dipoles more than r²SCAN's do, so it probably exaggerates differences between layers. The slab's free faces can set its gap. The melt's height is fixed by an assumed volume for each oxide, which the added thickness mostly repeats.", "note": "This is one small glass. Its step scatters from glass to glass by 0.6 to 1.2 V, depending on the layer, so only the mean of many is a prediction. A state's shares are as the DFT code divides it among the atoms, and another division would give other shares.", "zero_of_the_shifts": "The blank only adds HfO₂ to HfO₂, which should shift nothing, yet its vacuum step lies 0.21 ± 0.05 V from that of the stack with no layer, for an unknown cause. So the zero of these shifts is unsure by about that much, and those from the blank were mostly more negative than the measured ones. This layer's mean shift is negative from the blank and positive from the stack with no layer, so the calculation doesn't show which way it moves a threshold.", "threshold_shift_of_all_cells_V": {"mean": -0.17, "standard_error": 0.089, "cells": 127, "mean_from_the_stack_with_no_layer": 0.041}, "r2SCAN": {"vacuum_step_hafnia_less_silica_eV": -0.202, "slab_gap_eV": 4.362, "highest_filled_state_shares": {"O": 0.94, "Si": 0.0, "Hf": 0.04, "P": 0.01, "Be": 0.01}, "lowest_empty_state_shares": {"O": 0.68, "Si": 0.32, "Hf": 0.01, "P": 0.0, "Be": 0.0}, "threshold_shift_V": -0.785, "largest_force_left_eV_per_angstrom": 0.118, "dopants": {"Be": {"effective_coordination_number": 3.77, "oxygen_bond_angstrom": 1.647, "share_of_its_oxygens_on_Si": 0.38, "share_of_its_oxygens_on_Hf": 0.88}, "P": {"effective_coordination_number": 3.97, "oxygen_bond_angstrom": 1.536, "share_of_its_oxygens_on_Si": 0.25, "share_of_its_oxygens_on_Hf": 0.62}}, "Si_O_Si_bridges": 42, "oxygens_on_one_Si": 11, "O_O_bonds": 0}, "structure_from_the_learned_potentials": {"cell_angstrom": [10.5, 10.5, 28.0], "elements": "O O O O O O Si O O O O Si O Si O O O O O O Si Si O O O Si O O Si Si O O Si O O O Si Si O O O Si O Si O Si O O O O O Si Si Si O O Si Si O Si O Si O Si O O O Si O O O Si O O O Hf O O O Hf Hf Hf O O O Hf Hf O O O O O O O O O O O Hf O O Hf O Hf O Hf O O Hf Hf O O Hf O O Hf Hf Hf O O O O O Hf Hf Hf O O O O O O Hf O O O Hf Hf O O Hf Hf O O O O P O P Be O O Be O O", "tags": "10001101011011010100010001101011110100110100101110011000110110110010001012112222121121221212222111111221211221212112211222212111121221121112221211111111111", "positions_angstrom": [[0.162, 5.387, 13.283], [0.661, 9.747, 8.231], [6.392, 0.08, 5.966], [7.056, 6.276, 7.856], [9.224, 1.728, 11.876], [6.571, 4.473, 9.76], [3.548, 4.322, 8.478], [10.301, 9.958, 12.059], [1.014, 5.761, 5.608], [1.76, 9.106, 10.515], [6.423, 3.92, 14.512], [2.032, 4.522, 5.907], [2.699, 5.846, 12.289], [6.835, 9.237, 9.97], [0.21, 8.219, 6.113], [8.569, 2.094, 9.485], [8.786, 9.761, 6.956], [3.511, 5.261, 9.789], [6.623, 9.384, 8.38], [3.448, 2.837, 9.125], [7.683, 5.137, 8.787], [4.964, 10.453, 15.938], [4.848, 4.446, 7.508], [6.923, 8.059, 6.03], [3.56, 4.6, 5.255], [10.155, 6.497, 9.598], [4.896, 4.357, 11.845], [0.083, 6.417, 8.019], [1.568, 10.286, 9.447], [8.781, 2.547, 7.98], [5.958, 6.469, 14.028], [2.406, 3.47, 11.551], [0.424, 8.676, 11.321], [6.38, 3.93, 17.76], [0.452, 0.403, 5.853], [1.247, 1.632, 12.74], [10.4, 6.648, 6.409], [6.131, 1.59, 6.533], [0.71, 5.788, 10.622], [8.428, 5.725, 14.711], [1.228, 3.154, 5.458], [1.09, 6.108, 12.19], [7.602, 1.926, 7.093], [0.953, 1.858, 6.419], [9.94, 8.015, 10.194], [5.069, 4.354, 5.902], [8.749, 5.775, 9.803], [6.447, 8.006, 10.756], [6.762, 2.525, 11.432], [2.431, 1.623, 7.028], [10.278, 2.245, 7.473], [0.141, 0.991, 11.709], [7.947, 1.598, 10.878], [3.51, 1.493, 8.221], [5.62, 2.829, 5.581], [5.017, 1.381, 7.687], [7.05, 5.305, 13.886], [6.434, 4.121, 11.336], [8.871, 6.285, 5.923], [3.431, 4.782, 11.329], [0.798, 1.019, 10.214], [7.275, 6.494, 6.264], [7.388, 4.965, 12.318], [10.103, 5.961, 14.762], [2.263, 4.556, 7.519], [8.531, 4.134, 7.848], [7.407, 0.084, 10.634], [10.399, 9.663, 6.785], [6.222, 5.468, 5.509], [3.064, 0.186, 9.03], [0.847, 7.669, 12.459], [7.186, 9.444, 6.845], [0.252, 10.118, 15.516], [4.05, 10.12, 22.733], [7.301, 8.915, 18.211], [7.852, 5.372, 17.383], [9.287, 2.474, 20.731], [7.547, 7.68, 22.687], [7.552, 10.123, 22.735], [5.798, 3.721, 22.315], [5.646, 2.119, 18.434], [7.549, 1.063, 21.21], [8.225, 9.884, 15.872], [3.756, 0.996, 18.865], [4.048, 2.427, 22.682], [5.727, 7.799, 18.621], [4.053, 6.308, 21.209], [9.3, 10.444, 20.921], [0.397, 7.325, 15.102], [4.047, 4.871, 22.741], [3.236, 8.316, 14.398], [2.293, 2.467, 20.73], [0.553, 4.867, 22.745], [9.295, 7.721, 20.73], [5.802, 10.444, 20.918], [7.526, 1.481, 19.082], [4.392, 2.77, 16.644], [4.204, 3.48, 19.079], [2.411, 2.549, 18.564], [7.561, 6.453, 19.09], [3.892, 5.016, 15.539], [5.802, 8.972, 22.307], [5.796, 2.471, 20.727], [1.793, 8.705, 15.705], [7.548, 4.872, 22.745], [9.316, 2.227, 18.528], [0.079, 4.8, 15.772], [0.543, 2.425, 22.686], [9.297, 3.722, 22.32], [9.215, 7.968, 18.573], [5.801, 5.192, 20.925], [5.802, 6.44, 17.024], [7.55, 6.311, 21.215], [1.598, 2.399, 16.744], [5.954, 0.482, 17.163], [2.303, 8.969, 22.308], [0.554, 6.305, 21.212], [2.38, 7.518, 18.585], [3.862, 1.82, 12.785], [2.309, 7.716, 20.723], [7.542, 2.429, 22.688], [4.057, 7.678, 22.681], [9.301, 5.195, 20.933], [4.466, 4.838, 17.583], [4.049, 1.058, 21.208], [1.873, 4.114, 15.958], [0.503, 6.906, 19.058], [0.624, 1.601, 19.139], [1.811, 9.226, 17.801], [0.558, 7.676, 22.679], [9.121, 4.086, 18.09], [2.301, 5.189, 20.922], [9.3, 8.974, 22.313], [2.369, 4.597, 17.833], [9.026, 6.903, 16.997], [0.551, 10.116, 22.738], [4.748, 2.88, 14.687], [4.576, 7.169, 15.253], [4.134, 6.338, 19.079], [2.298, 10.441, 20.919], [0.549, 1.057, 21.212], [2.299, 3.721, 22.315], [9.777, 9.739, 17.817], [5.802, 7.72, 20.723], [2.553, 3.304, 14.091], [5.626, 8.924, 15.912], [9.551, 10.404, 16.417], [2.914, 7.157, 16.665], [2.536, 2.497, 12.765], [7.014, 9.696, 16.849], [9.393, 1.414, 16.692], [4.119, 8.899, 18.646], [3.254, 10.072, 17.977], [5.265, 0.979, 14.743], [3.414, 10.303, 16.363]]}, "structure_after_r2SCAN": {"cell_angstrom": [10.5, 10.5, 28.0], "elements": "O O O O O O Si O O O O Si O Si O O O O O O Si Si O O O Si O O Si Si O O Si O O O Si Si O O O Si O Si O Si O O O O O Si Si Si O O Si Si O Si O Si O Si O O O Si O O O Si O O O Hf O O O Hf Hf Hf O O O Hf Hf O O O O O O O O O O O Hf O O Hf O Hf O Hf O O Hf Hf O O Hf O O Hf Hf Hf O O O O O Hf Hf Hf O O O O O O Hf O O O Hf Hf O O Hf Hf O O O O P O P Be O O Be O O", "tags": "10001101011011010100010001101011110100110100101110011000110110110010001012112222121121221212222111111221211221212112211222212111121221121112221211111111111", "positions_angstrom": [[0.176, 5.091, 13.182], [0.661, 9.747, 8.231], [6.392, 0.08, 5.966], [7.056, 6.276, 7.856], [9.244, 1.614, 11.866], [6.608, 4.4, 9.747], [3.548, 4.322, 8.478], [10.362, 9.835, 12.109], [1.014, 5.761, 5.608], [1.798, 9.033, 10.523], [6.557, 3.316, 14.484], [2.032, 4.522, 5.907], [2.705, 5.655, 12.295], [6.874, 9.117, 9.952], [0.21, 8.219, 6.113], [8.597, 2.013, 9.462], [8.786, 9.761, 6.956], [3.521, 5.204, 9.824], [6.623, 9.384, 8.38], [3.448, 2.837, 9.125], [7.683, 5.137, 8.787], [5.077, 9.813, 15.984], [4.848, 4.446, 7.508], [6.923, 8.059, 6.03], [3.56, 4.6, 5.255], [10.176, 6.443, 9.606], [4.952, 4.208, 11.806], [0.083, 6.417, 8.019], [1.586, 10.225, 9.464], [8.781, 2.547, 7.98], [6.07, 5.88, 14.142], [2.527, 3.258, 11.598], [0.488, 8.558, 11.365], [6.522, 3.223, 17.887], [0.452, 0.403, 5.853], [1.308, 1.46, 12.743], [10.4, 6.648, 6.409], [6.131, 1.59, 6.533], [0.726, 5.679, 10.589], [8.55, 5.122, 14.764], [1.228, 3.154, 5.458], [1.101, 5.931, 12.179], [7.602, 1.926, 7.093], [0.953, 1.858, 6.419], [9.999, 7.948, 10.218], [5.069, 4.354, 5.902], [8.75, 5.762, 9.803], [6.494, 7.83, 10.645], [6.72, 2.312, 11.301], [2.431, 1.623, 7.028], [10.278, 2.245, 7.473], [0.163, 0.869, 11.736], [7.992, 1.454, 10.84], [3.51, 1.493, 8.221], [5.62, 2.829, 5.581], [5.017, 1.381, 7.687], [7.174, 4.742, 13.94], [6.47, 3.925, 11.291], [8.871, 6.285, 5.923], [3.474, 4.62, 11.342], [0.794, 0.931, 10.236], [7.275, 6.494, 6.264], [7.491, 4.586, 12.339], [10.218, 5.392, 14.767], [2.263, 4.556, 7.519], [8.531, 4.134, 7.848], [7.538, -0.09, 10.625], [10.399, 9.663, 6.785], [6.222, 5.468, 5.509], [3.064, 0.186, 9.03], [0.873, 7.498, 12.478], [7.186, 9.444, 6.845], [0.382, 9.464, 15.623], [4.174, 9.38, 22.842], [7.414, 8.196, 18.264], [7.988, 4.65, 17.487], [9.411, 1.734, 20.841], [7.671, 6.94, 22.797], [7.676, 9.383, 22.845], [5.922, 2.981, 22.425], [5.779, 1.407, 18.534], [7.673, 0.323, 21.32], [8.357, 9.165, 15.945], [3.876, 0.284, 18.943], [4.172, 1.687, 22.792], [5.867, 7.087, 18.752], [4.177, 5.567, 21.319], [9.424, 9.703, 21.031], [0.516, 6.719, 15.208], [4.171, 4.13, 22.85], [3.359, 7.663, 14.515], [2.417, 1.727, 20.84], [0.677, 4.127, 22.855], [9.419, 6.981, 20.839], [5.926, 9.704, 21.028], [7.642, 0.753, 19.192], [4.573, 2.124, 16.698], [4.327, 2.752, 19.165], [2.52, 1.844, 18.653], [7.7, 5.73, 19.191], [4.06, 4.378, 15.672], [5.926, 8.232, 22.417], [5.919, 1.731, 20.837], [1.933, 8.074, 15.829], [7.672, 4.132, 22.854], [9.43, 1.513, 18.647], [0.247, 4.122, 15.612], [0.667, 1.685, 22.795], [9.421, 2.982, 22.429], [9.338, 7.234, 18.682], [5.925, 4.452, 21.035], [5.933, 5.759, 17.136], [7.674, 5.57, 21.325], [1.758, 1.75, 16.793], [6.1, -0.164, 17.183], [2.427, 8.229, 22.418], [0.677, 5.564, 21.322], [2.504, 6.82, 18.695], [3.941, 1.442, 12.683], [2.433, 6.976, 20.833], [7.666, 1.689, 22.798], [4.181, 6.938, 22.79], [9.425, 4.455, 21.042], [4.615, 4.143, 17.702], [4.173, 0.318, 21.317], [2.019, 3.489, 16.057], [0.632, 6.202, 19.157], [0.745, 0.895, 19.226], [1.947, 8.544, 17.943], [0.682, 6.935, 22.789], [9.287, 3.365, 18.138], [2.425, 4.449, 21.032], [9.424, 8.234, 22.422], [2.504, 3.913, 17.94], [9.192, 6.153, 17.112], [0.675, 9.376, 22.848], [4.874, 2.288, 14.753], [4.692, 6.528, 15.387], [4.264, 5.628, 19.189], [2.422, 9.701, 21.029], [0.672, 0.317, 21.322], [2.423, 2.981, 22.425], [9.905, 8.988, 17.894], [5.926, 6.98, 20.833], [2.759, 2.9, 14.13], [5.761, 8.29, 15.96], [9.665, 9.69, 16.516], [3.006, 6.48, 16.764], [2.669, 2.213, 12.747], [7.117, 8.979, 16.895], [9.488, 0.693, 16.82], [4.273, 8.195, 18.73], [3.404, 9.371, 18.083], [5.256, 0.348, 14.76], [3.548, 9.625, 16.472]]}, "run_times": ["melt and quench of 2 cells with the learned potential PET-MAD, 64 runs (155 atoms): 3,953 to 5,178 s each on 4 vCPUs (AMD EPYC).", "r²SCAN relaxation, 128 runs (155 atoms): 99 to 904 s each on 16 vCPUs (AMD EPYC, Intel Xeon).", "HSE06 single point, 3 runs (155 atoms): 358 to 512 s each on 16 vCPUs (AMD EPYC)."]}